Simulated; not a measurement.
{"formula": "Mn3FeCr8O16", "space_group": "Cm", "property": "band gap and magnetic moments under pressure", "method": {"name": "r²SCAN+U (U = 1.7 eV on Mn, 2.5 eV on Fe and 1 eV on Cr), from cells of slightly less and more volume with the shape and atoms relaxed, at 0 K", "program": "dft", "known_error": "In our tests of r²SCAN on nine mostly stiff crystals without moments, the gap's dE/d ln V was on average 1.0 eV from the measured one and its dE/dP 7 meV per GPa, though a soft crystal's error per GPa can be many times that, and those tests say nothing of a magnet's slopes."}, "notes": ["The remaining notes are on the crystal's structure and ground state.", "In our tests on oxides, the gap in r²SCAN with a U missed measured ones by 0.5 eV on average, and was about as often too wide as too narrow.", "r²SCAN+U can choose the wrong magnetic order, or give one to a crystal that really has none.", "With a U, an order of the d orbitals can distort a crystal far more than it really does."], "caution": "Some of these results are doubtful; see the notes after them.", "values": {"gap_slope_with_pressure_meV_per_GPa": -0.2, "gap_slope_with_log_volume_eV": 0.04, "least_direct_gap_slope_with_log_volume_eV": null, "log_moment_slope_with_log_volume": 0.23, "hydrostatic_bulk_modulus_GPa": 189}, "structure": {"cell": {"a": 10.354, "b": 5.954, "c": 10.354, "beta": 109.79}, "sites": [["Mn", "2a", 0, 0, 0], ["Mn", "2a", 0.1251, 0, 0.3753], ["Mn", "2a", 0.5012, 0, 0.4999], ["Fe", "2a", 0.6261, 0, 0.8747], ["Cr", "2a", 0.0641, 0, 0.6878], ["Cr", "2a", 0.313, 0, 0.9376], ["Cr", "2a", 0.5621, 0, 0.1872], ["Cr", "2a", 0.8131, 0, 0.4374], ["Cr", "4b", 0.3117, 0.2502, 0.1865], ["Cr", "4b", 0.3146, 0.2502, 0.6883], ["O", "2a", 0.1959, 0, 0.5845], ["O", "2a", 0.2084, 0, 0.0682], ["O", "2a", 0.4195, 0, 0.808], ["O", "2a", 0.4307, 0, 0.291], ["O", "2a", 0.6922, 0, 0.0812], ["O", "2a", 0.7101, 0, 0.5694], ["O", "2a", 0.9161, 0, 0.3052], ["O", "2a", 0.9328, 0, 0.7916], ["O", "4b", 0.1947, 0.2777, 0.3049], ["O", "4b", 0.1959, 0.2253, 0.8056], ["O", "4b", 0.43, 0.2226, 0.0698], ["O", "4b", 0.4314, 0.2777, 0.5699]], "relaxed_in": "r²SCAN+U (U = 1.7 eV on Mn, 2.5 eV on Fe and 1 eV on Cr)", "starting_structure": "a guess, made by putting other elements into another crystal's structure, and relaxing or resizing it with learned potentials"}, "ground_state": {"method": "r²SCAN+U", "program": "dft", "energy_above_hull_meV_per_atom": 0, "band_gap_eV": 2.13, "magnetic_order": "ferrimagnetic"}, "notes_on_the_results": {"notes": ["With 2% less and more volume (steps of 0.02 in ln V), and the shape and atoms relaxed, in the same magnetic order, the pressure changes by +3.94 and −3.62 GPa, which is a bulk modulus of 189 GPa. Each 1% of volume changes a by 0.32%, b by 0.35% and c by 0.32%, and the angles too.", "The r²SCAN+U gap changes by 0 meV when squeezed and by +1 meV when stretched, so dE/d ln V is 0.04 eV and dE/dP is −0.2 meV per GPa.", "The least direct gap is given no slope, since the cell folds the bands of a smaller one.", "The integral of the spin density's size, which is 1.50 μB per atom, changes by −0.47% when squeezed and by +0.46% when stretched, so d ln m/d ln V is 0.23. The net moment doesn't change.", "A slope of under 1 eV in the volume is within the method's error, so even its sign is unsure.", "The remaining notes are on the crystal's structure and ground state.", "The crystal's structure is within 0.1 Å of space group R3m.", "The crystal's relaxation began in space group R3m with 28 atoms in the primitive cell, and didn't keep that symmetry."]}, "run_times": {"this_property": ["r²SCAN+U relaxation in a fixed cell, 7 runs (28 atoms, 147 k-points, spin-polarised): from 59 s (2 steps) to 2.9 min (6 steps) on 16 vCPUs (AMD EPYC), summing to 13 min.", "r²SCAN+U single point with band energies, 3 runs (28 atoms, 147 k-points, bands at 43 k-points, spin-polarised): 48 to 64 s each on 16 vCPUs (AMD EPYC), summing to 2.8 min.", "Together these used 4.3 vCPU-hours."]}}